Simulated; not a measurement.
{"formula": "Ba2RhO5", "space_group": "Pnma", "property": "electric field gradients and quadrupole couplings", "method": {"name": "r²SCAN", "program": "dft", "known_error": "In our tests on 74 crystals, none a known magnet or with a U, 83 quadrupole couplings lay typically 10% from the measured ones, but small ones can be far off, and in four salts with nearly degenerate d orbitals Fe's Mössbauer splittings were mostly 1.6 to 3 times too large."}, "notes": ["The gradients are for atoms at rest. Vzz is the tensor's principal value of largest size. A coupling is the size of eQVzz/h, for the isotope's tabulated quadrupole moment Q (Stone, IAEA, INDC(NDS)-0833, 2021). A site's number counts its element's sites in the structure's order.", "The gradients are those of the magnetic state, whose order, uneven filling of the orbitals or slight distortion can give a site a gradient or an asymmetry that the structure's symmetry forbids. Where it makes a site's atoms differ, the largest is given. An NQR line leaves out the hyperfine field of that order, which would split it.", "The remaining notes are on the crystal's structure and ground state.", "r²SCAN can choose the wrong magnetic order, or give one to a crystal that really has none."], "caution": "Some of these results are doubtful; see the notes after them.", "structure": {"cell": {"a": 7.322, "b": 5.683, "c": 11.484}, "sites": [["Ba", "4c", 0.019, 0.25, 0.2082], ["Ba", "4c", 0.33, 0.25, 0.9214], ["Rh", "4c", 0.3259, 0.25, 0.566], ["O", "4a", 0, 0, 0], ["O", "4c", 0.2066, 0.25, 0.4143], ["O", "4c", 0.4741, 0.25, 0.6983], ["O", "8d", 0.1777, 0.0083, 0.6205]], "relaxed_in": "r²SCAN", "starting_structure": "a calculated one from the Alexandria database"}, "values": {"sites": {"Ba1": {"Vzz_1e21_V_per_m2": -7.34, "asymmetry": 0.76, "isotope": "137Ba", "quadrupole_coupling_size_MHz": 41.9, "highest_NQR_line_MHz": 22.9}, "Ba2": {"Vzz_1e21_V_per_m2": 5.7, "asymmetry": 0.93, "isotope": "137Ba", "quadrupole_coupling_size_MHz": 32.5, "highest_NQR_line_MHz": 18.4}, "Rh": {"Vzz_1e21_V_per_m2": -9.4, "asymmetry": 0.15}, "O1": {"Vzz_1e21_V_per_m2": 12.7, "asymmetry": 0.31, "Vzz_axis": "towards a neighbouring Rh", "isotope": "17O", "quadrupole_coupling_size_MHz": 7.84, "highest_NQR_line_MHz": 2.31}, "O2": {"Vzz_1e21_V_per_m2": 6.65, "asymmetry": 0.04, "Vzz_axis": "towards a neighbouring Rh", "isotope": "17O", "quadrupole_coupling_size_MHz": 4.12, "highest_NQR_line_MHz": 1.23}, "O3": {"Vzz_1e21_V_per_m2": 7.22, "asymmetry": 0.1, "Vzz_axis": "towards a neighbouring Rh", "isotope": "17O", "quadrupole_coupling_size_MHz": 4.47, "highest_NQR_line_MHz": 1.34}, "O4": {"Vzz_1e21_V_per_m2": 9.93, "asymmetry": 0.21, "Vzz_axis": "towards a neighbouring Rh", "isotope": "17O", "quadrupole_coupling_size_MHz": 6.15, "highest_NQR_line_MHz": 1.83}}}, "ground_state": {"method": "r²SCAN", "program": "dft", "energy_above_hull_meV_per_atom": 13, "magnetic_order": "antiferromagnetic"}, "notes_on_the_results": {"notes": ["By Löwdin's projections, O1's p orbital along the axis of Vzz holds 1.47 electrons, and the two across it 1.74 each on average; O3's p orbital along the axis of Vzz holds 1.48 electrons, and the two across it 1.65 each on average; O4's p orbital along the axis of Vzz holds 1.44 electrons, and the two across it 1.67 each on average. These counts move charge from anions to cations, so they compare only between sites with like neighbours, and to about 0.03 electron. In our tests such counts followed large changes of a gradient, but not always those of about 10%.", "Where the asymmetry is near 1, Vzz's sign and axis say little.", "The remaining notes are on the crystal's structure and ground state.", "Without a U, the gap in r²SCAN of a compound with moments on an open d shell can be several times too narrow.", "The ground state leaves out spin–orbit coupling, which is strong on Rh, and can change or remove the moments, and with them the order and any gap."]}, "run_times": {"this_property": ["r²SCAN single point with electric field gradients (64 atoms, 48 k-points, spin-polarised): 3.4 min on 16 vCPUs (Intel Xeon).", "r²SCAN single point (64 atoms, 48 k-points, spin-polarised): 90 s on 16 vCPUs (AMD EPYC).", "Together these used 79 vCPU-minutes."]}}